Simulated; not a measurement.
{"formula": "Sr4InO5", "space_group": "I4", "property": "plasma frequency and Fermi velocity", "method": {"name": "r²SCAN", "program": "The DFT code and BoltzTraP2 26.3.1", "known_error": "In our tests on 28 metals, its plasma frequencies missed the measured ones by 13% in the median and were mostly too high, most of all in the magnets Fe and FeSn, at 1.7 and 2.6 times the measured."}, "notes": ["BoltzTraP2 interpolated the bands from 537 irreducible k-points. The sums over the Fermi surface are at 300 K, without spin–orbit coupling. The plasma frequency is Drude's, unscreened. All electrons are taken to have one mean free path λ, which isn't calculated. Correlations that make electrons heavier are left out."], "caution": "Some of these results are doubtful; see the notes after them.", "structure": {"cell": {"a": 8.055, "c": 5.18}, "sites": [["Sr", "8c", 0.1022, 0.2977, 0], ["In", "2a", 0, 0, 0.4924], ["O", "2a", 0, 0, 0.0799], ["O", "8c", 0.0992, 0.3008, 0.4989]], "relaxed_in": "r²SCAN", "starting_structure": "a calculated one from the Alexandria database"}, "values": {"plasma_frequency_eV": 1.8, "rms_fermi_velocity_1e5_m_per_s": 3.94, "resistivity_times_mean_free_path_1e-16_ohm_m2": 60.5, "lowest_plasma_frequency_eV": 0.62, "highest_plasma_frequency_eV": 3.0, "resistivity_times_mean_free_path_along_best_axis_1e-16_ohm_m2": 21.7, "resistivity_times_mean_free_path_along_worst_axis_1e-16_ohm_m2": 569}, "ground_state": {"method": "r²SCAN", "program": "dft", "energy_above_hull_meV_per_atom": 125, "magnetic_order": "none"}, "notes_on_the_results": {"notes": ["The plasma frequency is 0.62 eV in the ab plane and 3.00 along c, with a root mean square of 1.80. On their own k-mesh, these sums have 0.13 states per eV and atom at the Fermi level.", "The resistivity times λ is 569 × 10⁻¹⁶ Ω m² in the ab plane and 21.7 along c, with a harmonic mean of 60.5.", "Its free electrons move almost only along one direction. Such a metal often opens a gap by a Peierls distortion, which needs a larger cell or less symmetry than the relaxation allows."]}, "run_times": {"this_property": ["r²SCAN single point with band energies (10 atoms, 256 k-points, bands at 75 k-points): 33 s on 4 vCPUs (AMD EPYC).", "r²SCAN single point with band energies, 4 runs (10 atoms, 256 k-points): from 15 s (bands at 168 k-points) to 20 s (bands at 537 k-points) on 16 vCPUs (AMD EPYC), summing to 73 s.", "BoltzTraP2, band interpolation and Boltzmann transport, 3 runs (10 atoms, 1 band): from 3 s (75 irreducible k-points) to 4 s (537 irreducible k-points) on 4 vCPUs (AMD EPYC), summing to 10 s.", "Together these used 22 vCPU-minutes."]}}